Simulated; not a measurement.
{"material": "amorphous SiO₂/largely crystalline HfO₂ with an oxide layer of 50% Lu and 50% Pm", "family": "dipole layers between amorphous silica and largely crystalline hafnia", "design": {"dopant": "Lu", "codopant": "Pm", "share": 50}, "added_cations_1e14_per_cm2": {"Lu": 3.63, "Pm": 3.63}, "method": "Learned potentials made this structure. NEP89 quenched the two films, and PET-MAD relaxed them, and then, with every mass set to 25 u, melted the middle of the stack at 5000 K, held it at 3200 K for 4.5 ps, cooled it to 1400 K in 9 ps and then to 100 K, and relaxed it. r²SCAN in our DFT code at 500 eV (PAW, Γ point, dipole correction) then relaxed it for up to 12 steps, towards 0.12 eV/Å. Atoms tagged 0 stayed where the potentials put them, and those tagged 2 moved as one body. The undoped stacks' and crystalline oxides' values were calculated beforehand in our DFT code, with the same PAW files. A threshold shift is the vacuum step of a blank, which is the same stack with a layer of HfO₂, less this stack's. The learned potential is poor for open 4f shells, so it melted La in place of Pm, and only the DFT relaxation tells the two apart. There Pm is trivalent, with its 4f electrons held in the core, so their levels are left out of the gap.", "check_against_measurements": "This method missed its check: for six elements, differences between mean shifts were 0.32 V off, where 0.25 was allowed and predicting no change gives 0.44. That supports a large change's direction, and not its size. The other quantities are unchecked. No measured shift was compared for Lu. No measured shift was compared for Pm.", "limits": "There is no silicon channel, gate metal or fixed charge, and the layer was put at the interface by hand. The potentials have no explicit long-range electrostatics. PET-MAD's energies favour large dipoles more than r²SCAN's do, so it probably exaggerates differences between layers. The slab's free faces can set its gap. The melt's height is fixed by an assumed volume for each oxide, which the added thickness mostly repeats.", "note": "This is one small glass. Its step scatters from glass to glass by 0.6 to 1.2 V, depending on the layer, so only the mean of many is a prediction. A state's shares are as our DFT code divides it among the atoms, and another division would give other shares.", "caution": "Some of these results are doubtful; see the notes after them.", "zero_of_the_shifts": "The blank only adds HfO₂ to HfO₂, which should shift nothing, yet its vacuum step lies 0.26 ± 0.05 V from that of the stack with no layer, for an unknown cause. So the zero of these shifts is unsure by about that much, and those from the blank were mostly more negative than the measured ones.", "threshold_shift_of_all_cells_V": {"mean": -0.48, "standard_error": 0.073, "cells": 127, "mean_from_the_stack_with_no_layer": -0.215}, "r2SCAN": {"vacuum_step_hafnia_less_silica_eV": -0.67, "slab_gap_eV": 3.934, "highest_filled_state_shares": {"O": 0.95, "Si": 0.0, "Hf": 0.04, "Pm": 0.01, "Lu": 0.0}, "lowest_empty_state_shares": {"O": 0.47, "Si": 0.0, "Hf": 0.53, "Pm": 0.0, "Lu": 0.0}, "threshold_shift_V": -1.329, "largest_force_left_eV_per_angstrom": 0.285, "dopants": {"Lu": {"effective_coordination_number": 4.55, "oxygen_bond_angstrom": 2.154, "share_of_its_oxygens_on_Si": 0.67, "share_of_its_oxygens_on_Hf": 0.47}, "Pm": {"effective_coordination_number": 5.6, "oxygen_bond_angstrom": 2.421, "share_of_its_oxygens_on_Si": 0.71, "share_of_its_oxygens_on_Hf": 0.29}}, "Si_O_Si_bridges": 40, "oxygens_on_one_Si": 17, "O_O_bonds": 0}, "HSE06_on_that_structure": {"vacuum_step_hafnia_less_silica_eV": -0.76, "slab_gap_eV": 4.929}, "structure_from_the_learned_potentials": {"cell_angstrom": [10.5, 10.5, 29.0], "elements": "O O O O Si O O Si O O O Si O O Si O O Si O O O O O O O O O O Si O Si O Si O O Si O Si O O O O Si O Si O O Si O O Si Si Si O O Si O O O O O Si Si O Si Si O Si Si Si O O O O O O O O O O O Hf Hf O Hf Hf O O O O O O O O O O O O O Hf O Hf O Hf O O O Hf O O O O Hf O O O O O Hf O Hf O Hf Hf Hf Hf Hf Hf Hf Hf O O O Hf Hf O O Hf O O O Hf O Hf O Pm Lu O O O Pm O O O O Pm O Lu O O O Lu Pm Lu", "tags": "10111101010011110011001101001001100010001001010101010111000000010100100111211111222121211122212122222212121112221111221211211111212212222222111211111111111111111111", "positions_angstrom": [[0.853, 10.18, 9.919], [8.316, 8.392, 5.348], [6.245, 3.947, 13.464], [10.152, 1.542, 11.447], [1.102, 0.984, 11.097], [9.166, 6.155, 9.96], [6.318, 6.711, 5.169], [4.833, 3.644, 10.173], [1.421, 1.264, 5.423], [0.093, 3.318, 14.625], [6.534, 1.057, 5.848], [5.37, 5.598, 5.861], [2.341, 7.939, 11.329], [4.261, 4.976, 9.354], [6.472, 0.961, 11.782], [1.57, 1.93, 9.824], [9.181, 1.003, 5.489], [1.27, 0.757, 8.72], [6.331, 10.179, 12.774], [9.329, 3.877, 12.231], [0.269, 9.429, 5.624], [5.67, 9.144, 5.656], [6.156, 0.4, 10.287], [3.456, 7.493, 8.995], [2.613, 5.385, 7.464], [5.272, 1.896, 12.352], [7.86, 4.992, 8.025], [8.038, 2.604, 7.206], [7.114, 5.29, 13.771], [3.978, 0.631, 5.624], [2.709, 4.539, 6.08], [4.051, 3.905, 11.579], [3.653, 8.336, 10.422], [3.137, 3.019, 6.377], [5.168, 0.045, 7.921], [8.206, 8.943, 8.248], [3.751, 9.959, 10.049], [0.126, 0.5, 6.007], [1.202, 4.577, 5.488], [2.591, 0.856, 7.793], [4.479, 2.184, 9.482], [9.595, 8.329, 7.669], [6.825, 8.054, 5.93], [6.761, 8.013, 17.431], [2.78, 1.459, 6.292], [6.368, 4.067, 10.302], [8.992, 4.563, 5.686], [4.707, 3.446, 13.039], [10.44, 6.802, 5.695], [0.823, 5.306, 13.172], [10.389, 5.257, 6.168], [9.296, 9.055, 14.55], [3.793, 6.082, 8.305], [7.761, 1.889, 11.548], [9.259, 3.501, 9.701], [9.998, 4.447, 13.584], [3.939, 5.173, 5.192], [8.042, 10.459, 7.682], [7.034, 8.044, 7.559], [0.086, 0.824, 7.619], [4.993, 6.322, 7.261], [9.786, 8.22, 6.054], [7.77, 4.099, 6.676], [8.193, 8.724, 9.824], [9.235, 4.966, 8.895], [4.822, 0.566, 9.418], [6.305, 4.276, 6.017], [5.329, 0.082, 6.298], [9.077, 2.728, 11.152], [7.97, 1.132, 6.571], [10.423, 5.112, 7.803], [5.014, 7.789, 11.124], [2.401, 9.828, 15.784], [9.156, 9.231, 18.241], [5.774, 7.326, 23.777], [4.543, 3.807, 20.167], [2.249, 6.498, 15.067], [9.816, 3.782, 20.162], [3.732, 7.529, 16.905], [8.657, 5.102, 14.28], [8.537, 2.074, 22.014], [1.817, 9.071, 23.403], [4.403, 0.323, 22.304], [7.718, 8.731, 14.895], [9.65, 3.825, 22.304], [6.147, 5.268, 19.821], [5.815, 5.569, 21.821], [4.658, 7.142, 20.195], [9.677, 5.738, 17.934], [7.414, 6.716, 19.639], [8.216, 7.321, 23.829], [2.964, 0.322, 23.828], [3.288, 5.573, 22.015], [9.982, 7.344, 20.084], [0.523, 7.324, 23.775], [1.169, 8.029, 18.125], [5.774, 3.822, 23.778], [0.566, 9.071, 21.818], [2.964, 3.822, 23.831], [1.816, 5.572, 23.403], [8.215, 0.322, 23.827], [7.069, 9.071, 23.404], [4.941, 0.481, 15.714], [1.817, 2.07, 23.403], [2.12, 5.52, 18.907], [0.565, 5.573, 21.817], [3.977, 0.746, 20.244], [4.981, 7.883, 18.409], [10.334, 8.166, 15.452], [3.287, 2.074, 22.014], [8.539, 9.072, 22.014], [8.536, 5.573, 22.013], [4.359, 6.208, 15.511], [2.09, 1.994, 16.228], [9.282, 2.039, 17.529], [7.136, 6.317, 12.466], [8.215, 3.824, 23.831], [5.815, 2.064, 21.821], [1.674, 8.05, 16.246], [0.564, 2.063, 21.819], [3.462, 4.2, 18.356], [10.032, 0.602, 20.15], [7.067, 2.07, 23.405], [3.464, 0.586, 17.06], [5.532, 1.921, 19.611], [0.297, 5.486, 19.537], [1.961, 1.429, 20.181], [0.26, 9.214, 19.401], [4.402, 3.824, 22.307], [8.767, 2.151, 19.355], [2.964, 7.322, 23.828], [5.815, 9.07, 21.821], [1.984, 2.935, 19.109], [9.653, 0.323, 22.302], [7.067, 5.572, 23.405], [3.287, 9.072, 22.014], [0.524, 3.824, 23.773], [4.402, 7.324, 22.304], [5.774, 0.323, 23.777], [0.523, 0.323, 23.775], [1.778, 0.052, 18.77], [8.544, 7.324, 18.216], [4.8, 9.837, 18.09], [9.653, 7.323, 22.302], [9.57, 8.738, 12.957], [6.687, 6.324, 10.156], [6.303, 8.119, 13.376], [3.66, 2.559, 13.96], [7.086, 3.46, 19.569], [6.305, 6.161, 14.897], [10.198, 8.149, 10.951], [1.977, 0.564, 12.318], [5.157, 5.56, 18.115], [7.143, 0.905, 19.048], [4.292, 7.775, 13.996], [7.024, 10.252, 16.797], [3.913, 4.967, 13.776], [0.016, 1.634, 15.927], [9.447, 0.104, 15.054], [4.448, 2.263, 17.969], [3.5, 4.557, 16.398], [2.267, 3.783, 14.903], [3.857, 0.212, 13.677], [2.65, 6.504, 12.979]]}, "structure_after_r2SCAN": {"cell_angstrom": [10.5, 10.5, 29.0], "elements": "O O O O Si O O Si O O O Si O O Si O O Si O O O O O O O O O O Si O Si O Si O O Si O Si O O O O Si O Si O O Si O O Si Si Si O O Si O O O O O Si Si O Si Si O Si Si Si O O O O O O O O O O O Hf Hf O Hf Hf O O O O O O O O O O O O O Hf O Hf O Hf O O O Hf O O O O Hf O O O O O Hf O Hf O Hf Hf Hf Hf Hf Hf Hf Hf O O O Hf Hf O O Hf O O O Hf O Hf O Pm Lu O O O Pm O O O O Pm O Lu O O O Lu Pm Lu", "tags": "10111101010011110011001101001001100010001001010101010111000000010100100111211111222121211122212122222212121112221111221211211111212212222222111211111111111111111111", "positions_angstrom": [[0.796, 10.264, 9.984], [8.316, 8.392, 5.348], [6.323, 4.214, 13.416], [10.386, 1.851, 11.635], [1.19, 1.087, 11.105], [9.118, 6.175, 9.934], [6.318, 6.711, 5.169], [4.893, 3.714, 10.171], [1.421, 1.264, 5.423], [0.316, 3.972, 14.314], [6.534, 1.057, 5.848], [5.37, 5.598, 5.861], [2.248, 8.115, 11.122], [4.334, 5.046, 9.355], [6.554, 1.167, 11.715], [1.596, 1.97, 9.769], [9.181, 1.003, 5.489], [1.27, 0.757, 8.72], [6.292, 10.42, 12.726], [9.306, 4.139, 12.145], [0.269, 9.429, 5.624], [5.67, 9.144, 5.656], [6.215, 0.564, 10.24], [3.406, 7.544, 8.868], [2.613, 5.385, 7.464], [5.402, 2.167, 12.263], [7.86, 4.992, 8.025], [8.038, 2.604, 7.206], [7.143, 5.59, 13.656], [3.978, 0.631, 5.624], [2.709, 4.539, 6.08], [4.055, 4.039, 11.533], [3.616, 8.415, 10.268], [3.137, 3.019, 6.377], [5.168, 0.045, 7.921], [8.206, 8.943, 8.248], [3.796, 10.038, 9.999], [0.126, 0.5, 6.007], [1.202, 4.577, 5.488], [2.591, 0.856, 7.793], [4.508, 2.275, 9.441], [9.595, 8.329, 7.669], [6.825, 8.054, 5.93], [6.793, 8.618, 17.282], [2.78, 1.459, 6.292], [6.423, 4.154, 10.308], [8.992, 4.563, 5.686], [4.791, 3.708, 12.977], [10.44, 6.802, 5.695], [0.513, 6.16, 12.671], [10.389, 5.257, 6.168], [9.277, 9.586, 14.337], [3.793, 6.082, 8.305], [7.939, 1.944, 11.537], [9.346, 3.51, 9.676], [10.022, 5.009, 13.308], [3.939, 5.173, 5.192], [8.042, 10.459, 7.682], [7.034, 8.044, 7.559], [0.086, 0.824, 7.619], [4.993, 6.322, 7.261], [9.786, 8.22, 6.054], [7.77, 4.099, 6.676], [8.188, 8.686, 9.819], [9.235, 4.966, 8.895], [4.859, 0.657, 9.388], [6.305, 4.276, 6.017], [5.329, 0.082, 6.298], [9.205, 2.872, 11.18], [7.97, 1.132, 6.571], [10.423, 5.112, 7.803], [4.91, 7.76, 10.998], [2.609, 10.326, 15.507], [9.21, 9.846, 17.962], [5.845, 7.933, 23.536], [4.612, 4.407, 19.936], [2.293, 6.896, 14.862], [9.857, 4.382, 19.915], [3.784, 8.071, 16.66], [8.69, 5.494, 14.144], [8.608, 2.681, 21.773], [1.888, 9.678, 23.162], [4.474, 0.93, 22.063], [7.782, 9.118, 14.838], [9.722, 4.431, 22.062], [6.201, 5.873, 19.569], [5.886, 6.176, 21.58], [4.743, 7.69, 19.954], [9.756, 6.348, 17.676], [7.539, 7.236, 19.408], [8.287, 7.927, 23.588], [3.035, 0.929, 23.586], [3.359, 6.18, 21.774], [10.052, 7.965, 19.816], [0.594, 7.931, 23.534], [1.214, 8.665, 17.807], [5.845, 4.429, 23.537], [0.637, 9.677, 21.577], [3.036, 4.429, 23.59], [1.887, 6.179, 23.162], [8.286, 0.928, 23.586], [7.14, 9.678, 23.163], [5.122, 0.941, 15.591], [1.888, 2.677, 23.162], [2.161, 6.146, 18.7], [0.636, 6.18, 21.576], [4.048, 1.349, 20.025], [5.0, 8.471, 18.184], [10.482, 8.837, 15.14], [3.358, 2.68, 21.773], [8.61, 9.678, 21.773], [8.607, 6.18, 21.772], [4.414, 6.633, 15.414], [2.021, 2.425, 16.066], [9.334, 2.669, 17.249], [7.154, 6.557, 12.315], [8.286, 4.431, 23.59], [5.886, 2.671, 21.58], [1.779, 8.581, 15.949], [0.635, 2.67, 21.578], [3.479, 4.788, 18.222], [10.098, 1.217, 19.884], [7.138, 2.677, 23.164], [3.556, 1.11, 16.856], [5.59, 2.503, 19.354], [0.331, 6.087, 19.305], [2.014, 2.005, 19.967], [0.326, 9.832, 19.112], [4.473, 4.43, 22.066], [8.816, 2.76, 19.076], [3.036, 7.929, 23.587], [5.886, 9.677, 21.58], [2.006, 3.542, 18.943], [9.724, 0.93, 22.061], [7.138, 6.179, 23.164], [3.358, 9.679, 21.773], [0.595, 4.431, 23.532], [4.474, 7.931, 22.063], [5.846, 0.93, 23.536], [0.594, 0.929, 23.534], [1.872, 0.648, 18.536], [8.619, 7.922, 17.982], [4.796, 10.408, 17.96], [9.724, 7.93, 22.061], [9.395, 9.192, 12.75], [6.704, 6.398, 10.08], [6.443, 8.39, 13.286], [3.817, 2.814, 13.946], [7.133, 4.047, 19.305], [6.351, 6.504, 14.761], [10.188, 8.081, 11.027], [2.186, 0.684, 12.245], [5.21, 6.151, 17.837], [7.196, 1.505, 18.726], [4.379, 8.178, 13.839], [7.118, 10.772, 16.593], [3.991, 5.273, 13.632], [-0.035, 2.215, 15.598], [9.287, 0.659, 14.834], [4.443, 2.831, 17.754], [3.517, 5.031, 16.27], [2.421, 4.102, 14.808], [4.044, 0.5, 13.589], [2.793, 6.877, 12.81]]}, "notes_on_the_results": {"known_limit": "Where our DFT code holds a lanthanide's 4f shell in the core, it uses pslibrary's PAW files with an added f projector. That projector was set by agreement with VASP, so a repeat in VASP isn't wholly independent. "}, "run_times": ["melt and quench of 2 cells with the learned potential PET-MAD, 64 runs (164 atoms): 2,799 to 5,466 s each on 4 vCPUs (AMD EPYC, Intel Xeon).", "r²SCAN relaxation in our DFT code, 128 runs (164 atoms): 192 to 1,588 s each on 16 vCPUs (AMD EPYC, Intel Xeon).", "HSE06 single point in our DFT code, 4 runs (164 atoms): 889 to 1,066 s each on 16 vCPUs (Intel Xeon)."]}